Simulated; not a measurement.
{"material": "amorphous SiO₂/largely crystalline HfO₂ with an oxide layer of 75% P and 25% Pa", "family": "dipole layers between amorphous silica and largely crystalline hafnia", "design": {"dopant": "P", "codopant": "Pa", "share": 25}, "added_cations_1e14_per_cm2": {"P": 5.44, "Pa": 1.81}, "method": "Learned potentials made this structure. NEP89 quenched the two films, and PET-MAD relaxed them, and then, with every mass set to 25 u, melted the middle of the stack at 5000 K, held it at 3200 K for 4.5 ps, cooled it to 1400 K in 9 ps and then to 100 K, and relaxed it. r²SCAN at 500 eV (PAW, Γ point, dipole correction) then relaxed it for up to 12 steps, towards 0.12 eV/Å. Atoms tagged 0 stayed where the potentials put them, and those tagged 2 moved as one body. The undoped stacks' and crystalline oxides' values were calculated beforehand in the DFT code, with the same PAW files. A threshold shift is the vacuum step of a blank, which is the same stack with a layer of HfO₂, less this stack's. In trials with P alone, no chain of bonds joined the silica to the hafnia in 3 of 16 cells. The shift of such a cell is that of two separate faces with the oxide between them, and not of a bonded gate stack.", "check_against_measurements": "This method missed its check: for six elements, differences between mean shifts were 0.32 V off, where 0.25 was allowed and predicting no change gives 0.44. That supports a large change's direction, and not its size. The other quantities are unchecked. No measured shift was compared for P. No measured shift was compared for Pa.", "limits": "There is no silicon channel, gate metal or fixed charge, and the layer was put at the interface by hand. The potentials have no explicit long-range electrostatics. PET-MAD's energies favour large dipoles more than r²SCAN's do, so it probably exaggerates differences between layers. The slab's free faces can set its gap. The melt's height is fixed by an assumed volume for each oxide, which the added thickness mostly repeats.", "note": "This is one small glass. Its step scatters from glass to glass by 0.6 to 1.2 V, depending on the layer, so only the mean of many is a prediction. A state's shares are as the DFT code divides it among the atoms, and another division would give other shares.", "zero_of_the_shifts": "The blank only adds HfO₂ to HfO₂, which should shift nothing, yet its vacuum step lies 0.26 ± 0.05 V from that of the stack with no layer, for an unknown cause. So the zero of these shifts is unsure by about that much, and those from the blank were mostly more negative than the measured ones.", "threshold_shift_of_all_cells_V": {"mean": -0.594, "standard_error": 0.094, "cells": 126, "mean_from_the_stack_with_no_layer": -0.326}, "r2SCAN": {"vacuum_step_hafnia_less_silica_eV": -0.028, "slab_gap_eV": 2.038, "highest_filled_state_shares": {"O": 0.95, "Si": 0.0, "Hf": 0.05, "P": 0.0, "Pa": 0.0}, "lowest_empty_state_shares": {"O": 0.09, "Si": 0.0, "Hf": 0.0, "P": 0.0, "Pa": 0.91}, "threshold_shift_V": -1.826, "largest_force_left_eV_per_angstrom": 0.078, "dopants": {"P": {"effective_coordination_number": 3.91, "oxygen_bond_angstrom": 1.538, "share_of_its_oxygens_on_Si": 0.26, "share_of_its_oxygens_on_Hf": 0.52}, "Pa": {"effective_coordination_number": 5.17, "oxygen_bond_angstrom": 2.153, "share_of_its_oxygens_on_Si": 0.33, "share_of_its_oxygens_on_Hf": 0.58}}, "Si_O_Si_bridges": 42, "oxygens_on_one_Si": 12, "O_O_bonds": 0}, "structure_from_the_learned_potentials": {"cell_angstrom": [10.5, 10.5, 30.0], "elements": "O O O O O O O O O O Si O O Si O Si O Si Si Si O O Si O Si Si O O O O O O O O O Si Si Si Si O O O O Si Si Si Si O O O O O O Si O Si Si Si O Si Si O O O Si O O O O O O O Hf O O Hf O O O Hf Hf O Hf O Hf Hf Hf Hf O Hf O O Hf O O O Hf Hf Hf O O O O O O O O O O O O Hf Hf O Hf Hf O O O Hf O O Hf O O O O O Hf O O O O O O Hf O O Hf O O O O Hf O P P O Pa O O O O O O P O O P O O O O O P O O O Pa P O O", "tags": "0000001010011001100101110011100000010111111100110101001010111010101111111112112222111122112121221122222111122212112212111111212121221221221122221111111111111111111111111111", "positions_angstrom": [[5.554, 1.892, 6.091], [6.562, 4.452, 5.583], [10.26, 9.547, 7.528], [0.335, 1.472, 8.647], [4.855, 10.169, 7.455], [3.696, 0.195, 5.115], [1.62, 4.87, 9.787], [0.95, 10.071, 5.202], [0.625, 7.986, 12.119], [6.982, 8.707, 7.556], [5.445, 3.518, 6.385], [3.268, 7.68, 13.019], [4.454, 0.99, 11.174], [2.313, 3.588, 6.019], [0.058, 5.784, 7.794], [3.484, 7.514, 9.513], [3.726, 6.201, 10.456], [0.138, 5.9, 6.179], [1.889, 1.726, 8.251], [4.885, 7.963, 13.07], [4.656, 7.613, 8.36], [10.256, 6.723, 10.044], [1.751, 7.115, 12.95], [7.722, 3.314, 9.332], [2.177, 0.62, 5.575], [10.296, 10.442, 8.857], [7.529, 5.098, 12.267], [6.868, 9.433, 16.23], [7.855, 1.606, 11.263], [8.821, 9.131, 5.498], [3.919, 3.954, 5.927], [5.776, 3.847, 7.975], [0.394, 7.495, 5.83], [2.238, 0.575, 7.183], [6.264, 9.827, 5.315], [4.713, 9.902, 10.944], [7.304, 8.705, 5.943], [3.198, 2.0, 11.049], [0.894, 6.139, 9.096], [6.778, 3.984, 14.631], [10.237, 9.404, 10.125], [6.728, 5.78, 9.989], [3.481, 8.932, 10.354], [2.711, 5.024, 10.976], [7.601, 5.665, 6.025], [6.919, 4.729, 8.779], [0.929, 1.692, 13.216], [5.079, 9.428, 12.428], [7.612, 5.646, 7.648], [2.034, 7.288, 8.812], [9.173, 5.46, 5.578], [0.777, 3.176, 13.821], [2.057, 3.175, 7.566], [10.387, 9.056, 5.986], [2.044, 1.56, 12.076], [5.102, 0.3, 5.971], [7.166, 6.442, 11.433], [5.566, 8.991, 8.321], [9.196, 5.106, 14.192], [6.084, 8.048, 16.029], [7.984, 4.287, 13.551], [7.103, 7.134, 5.488], [5.828, 7.021, 12.127], [1.957, 2.213, 5.152], [9.951, 7.987, 10.971], [1.336, 4.87, 5.669], [5.85, 9.579, 9.813], [8.386, 7.587, 11.403], [3.461, 3.604, 11.233], [7.336, 1.785, 15.845], [2.789, 1.675, 9.537], [8.738, 0.872, 9.16], [3.053, 0.898, 20.769], [7.094, 4.468, 18.907], [8.453, 4.49, 21.028], [1.362, 7.273, 23.353], [8.774, 1.262, 18.308], [9.624, 6.464, 19.093], [8.362, 5.908, 24.829], [10.112, 4.608, 24.458], [4.865, 2.024, 23.356], [4.865, 5.905, 24.825], [10.339, 5.349, 20.67], [4.806, 1.82, 21.327], [1.354, 2.69, 18.965], [8.177, 5.831, 17.578], [6.61, 9.857, 24.455], [6.615, 4.612, 24.456], [5.707, 3.415, 16.784], [6.381, 0.67, 20.737], [6.611, 8.385, 23.063], [10.09, 3.64, 19.258], [1.361, 2.023, 23.357], [1.286, 6.738, 21.259], [1.361, 8.713, 24.878], [8.36, 0.655, 24.832], [5.044, 3.471, 18.763], [8.284, 2.809, 19.506], [10.11, 9.859, 24.456], [3.113, 3.134, 23.071], [10.112, 3.135, 23.07], [8.359, 8.714, 24.875], [4.866, 3.465, 24.882], [9.2, 8.791, 17.632], [3.296, 7.174, 19.357], [6.335, 1.961, 19.178], [3.381, 2.37, 19.068], [4.859, 0.655, 24.828], [10.112, 8.384, 23.066], [3.112, 8.386, 23.066], [4.902, 8.076, 17.146], [8.362, 7.273, 23.35], [3.087, 5.836, 20.766], [7.051, 9.485, 19.791], [4.861, 7.273, 23.351], [3.113, 4.608, 24.458], [1.508, 2.105, 21.088], [1.363, 5.904, 24.826], [1.566, 4.19, 17.416], [6.82, 5.654, 20.746], [1.735, 4.522, 20.107], [1.398, 0.512, 19.128], [8.675, 8.332, 19.645], [9.963, 6.203, 16.524], [8.363, 3.466, 24.882], [8.096, 1.727, 21.149], [10.11, 5.856, 22.87], [10.009, 9.693, 20.308], [8.362, 2.022, 23.358], [4.564, 10.169, 19.971], [1.362, 3.462, 24.885], [3.105, 0.607, 22.871], [5.077, 7.127, 21.207], [3.112, 5.858, 22.871], [10.108, 0.606, 22.872], [0.528, 7.922, 17.112], [4.862, 8.713, 24.879], [6.609, 0.607, 22.871], [8.283, 0.19, 16.759], [4.929, 4.692, 20.391], [1.359, 0.654, 24.83], [6.614, 5.857, 22.868], [6.615, 3.135, 23.068], [3.111, 9.86, 24.456], [2.098, 6.608, 17.092], [2.691, 5.188, 16.992], [0.969, 9.707, 19.852], [9.849, 0.39, 15.575], [5.023, 8.202, 19.243], [1.087, 6.882, 14.404], [7.743, 0.338, 13.423], [1.15, 8.532, 18.88], [8.212, 3.97, 16.648], [8.531, 2.8, 13.278], [1.49, 0.762, 14.46], [8.672, 2.228, 9.994], [6.994, 6.956, 19.034], [7.052, 6.76, 16.3], [6.989, 3.245, 16.01], [5.401, 7.881, 14.572], [1.309, 9.598, 16.282], [9.883, 2.879, 10.509], [1.96, 9.607, 20.996], [1.929, 5.599, 12.295], [8.49, 1.354, 12.705], [2.81, 4.887, 15.478], [8.29, 7.162, 21.253], [10.04, 1.04, 12.62], [0.563, 4.884, 15.081], [0.857, 0.52, 15.877], [3.929, 5.006, 17.829], [1.153, 1.654, 16.822]]}, "structure_after_r2SCAN": {"cell_angstrom": [10.5, 10.5, 30.0], "elements": "O O O O O O O O O O Si O O Si O Si O Si Si Si O O Si O Si Si O O O O O O O O O Si Si Si Si O O O O Si Si Si Si O O O O O O Si O Si Si Si O Si Si O O O Si O O O O O O O Hf O O Hf O O O Hf Hf O Hf O Hf Hf Hf Hf O Hf O O Hf O O O Hf Hf Hf O O O O O O O O O O O O Hf Hf O Hf Hf O O O Hf O O Hf O O O O O Hf O O O O O O Hf O O Hf O O O O Hf O P P O Pa O O O O O O P O O P O O O O O P O O O Pa P O O", "tags": "0000001010011001100101110011100000010111111100110101001010111010101111111112112222111122112121221122222111122212112212111111212121221221221122221111111111111111111111111111", "positions_angstrom": [[5.554, 1.892, 6.091], [6.562, 4.452, 5.583], [10.26, 9.547, 7.528], [0.335, 1.472, 8.647], [4.855, 10.169, 7.455], [3.696, 0.195, 5.115], [1.688, 4.858, 9.722], [0.95, 10.071, 5.202], [0.704, 7.958, 12.107], [6.982, 8.707, 7.556], [5.445, 3.518, 6.385], [3.325, 7.622, 13.055], [4.459, 0.977, 11.164], [2.313, 3.588, 6.019], [0.058, 5.784, 7.794], [3.486, 7.521, 9.502], [3.788, 6.207, 10.412], [0.138, 5.9, 6.179], [1.889, 1.726, 8.251], [4.929, 7.967, 13.115], [4.656, 7.613, 8.36], [10.302, 6.692, 10.067], [1.816, 7.041, 12.918], [7.721, 3.307, 9.312], [2.177, 0.62, 5.575], [10.296, 10.442, 8.857], [7.589, 5.095, 12.299], [6.854, 9.59, 16.321], [7.914, 1.684, 11.29], [8.821, 9.131, 5.498], [3.919, 3.954, 5.927], [5.776, 3.847, 7.975], [0.394, 7.495, 5.83], [2.238, 0.575, 7.183], [6.264, 9.827, 5.315], [4.714, 9.888, 10.943], [7.304, 8.705, 5.943], [3.224, 2.012, 11.049], [0.919, 6.126, 9.086], [6.8, 4.112, 14.711], [10.266, 9.389, 10.12], [6.764, 5.766, 10.015], [3.476, 8.932, 10.347], [2.787, 5.013, 10.905], [7.601, 5.665, 6.025], [6.919, 4.729, 8.779], [0.984, 1.758, 13.299], [5.079, 9.414, 12.423], [7.612, 5.646, 7.648], [2.038, 7.294, 8.802], [9.173, 5.46, 5.578], [0.799, 3.209, 13.986], [2.057, 3.175, 7.566], [10.387, 9.056, 5.986], [2.104, 1.688, 12.152], [5.102, 0.3, 5.971], [7.213, 6.433, 11.462], [5.566, 8.991, 8.321], [9.251, 5.103, 14.255], [6.09, 8.193, 16.099], [8.012, 4.319, 13.617], [7.103, 7.134, 5.488], [5.894, 7.017, 12.193], [1.957, 2.213, 5.152], [10.005, 7.971, 10.98], [1.336, 4.87, 5.669], [5.852, 9.568, 9.814], [8.438, 7.57, 11.416], [3.559, 3.607, 11.142], [7.335, 1.935, 15.924], [2.752, 1.646, 9.561], [8.747, 0.874, 9.187], [3.136, 1.094, 20.884], [7.124, 4.675, 19.009], [8.51, 4.72, 21.109], [1.452, 7.502, 23.452], [8.801, 1.456, 18.367], [9.726, 6.722, 19.104], [8.451, 6.136, 24.928], [10.202, 4.837, 24.557], [4.954, 2.253, 23.455], [4.954, 6.133, 24.924], [10.384, 5.607, 20.777], [4.884, 2.036, 21.422], [1.402, 2.896, 19.16], [8.183, 6.013, 17.669], [6.7, 10.086, 24.554], [6.704, 4.84, 24.555], [5.734, 3.594, 16.893], [6.452, 0.888, 20.854], [6.7, 8.613, 23.162], [10.141, 3.858, 19.373], [1.451, 2.251, 23.456], [1.356, 6.972, 21.346], [1.45, 8.942, 24.977], [8.45, 0.884, 24.932], [5.086, 3.66, 18.891], [8.337, 3.006, 19.578], [10.2, 10.087, 24.555], [3.203, 3.363, 23.171], [10.202, 3.363, 23.169], [8.449, 8.943, 24.974], [4.955, 3.693, 24.982], [9.183, 8.991, 17.732], [3.372, 7.42, 19.456], [6.387, 2.158, 19.28], [3.431, 2.557, 19.2], [4.948, 0.884, 24.927], [10.202, 8.613, 23.165], [3.202, 8.614, 23.165], [4.933, 8.177, 17.245], [8.451, 7.501, 23.45], [3.145, 6.07, 20.863], [7.076, 9.684, 19.902], [4.951, 7.502, 23.45], [3.203, 4.837, 24.557], [1.595, 2.334, 21.206], [1.452, 6.132, 24.926], [1.571, 4.315, 17.523], [6.874, 5.858, 20.858], [1.784, 4.756, 20.228], [1.388, 0.736, 19.259], [8.71, 8.555, 19.747], [9.954, 6.329, 16.575], [8.453, 3.694, 24.982], [8.16, 1.95, 21.226], [10.199, 6.084, 22.97], [10.002, 9.934, 20.444], [8.452, 2.25, 23.457], [4.616, 10.357, 20.1], [1.451, 3.691, 24.985], [3.194, 0.835, 22.971], [5.172, 7.354, 21.265], [3.202, 6.086, 22.971], [10.197, 0.835, 22.972], [0.481, 8.008, 17.348], [4.951, 8.941, 24.978], [6.699, 0.835, 22.971], [8.302, 0.345, 16.847], [4.982, 4.895, 20.508], [1.449, 0.883, 24.929], [6.703, 6.085, 22.967], [6.704, 3.364, 23.168], [3.2, 10.088, 24.555], [2.063, 6.718, 17.194], [2.701, 5.319, 17.108], [0.968, 9.948, 20.009], [9.853, 0.567, 15.648], [5.102, 8.432, 19.328], [1.128, 6.732, 14.342], [7.838, 0.318, 13.398], [1.134, 8.76, 19.049], [8.229, 4.126, 16.749], [8.501, 2.808, 13.372], [1.498, 0.729, 14.479], [8.698, 2.256, 9.99], [7.057, 7.169, 19.133], [7.083, 6.918, 16.369], [7.005, 3.397, 16.107], [5.434, 7.994, 14.627], [1.215, 9.618, 16.35], [9.916, 2.939, 10.435], [1.959, 9.854, 21.15], [2.005, 5.568, 12.214], [8.546, 1.395, 12.729], [2.827, 5.001, 15.608], [8.427, 7.345, 21.332], [10.104, 1.162, 12.62], [0.553, 4.923, 15.245], [0.878, 0.572, 15.926], [3.92, 5.163, 17.971], [1.283, 1.694, 16.826]]}, "run_times": ["melt and quench of 2 cells with the learned potential PET-MAD, 64 runs (172 atoms): 2,131 to 17,304 s each on 4 vCPUs (AMD EPYC, Intel Xeon).", "r²SCAN relaxation, 128 runs (172 atoms): 285 to 2,963 s each on 16 vCPUs (AMD EPYC, Intel Xeon).", "HSE06 single point, 4 runs (172 atoms): 396 to 627 s each on 16 vCPUs (AMD EPYC)."]}